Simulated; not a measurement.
{"material": "amorphous Hf₉₁La₉ oxide", "nominal_atomic_percent": {"Hf": 30.8, "La": 3.05, "O": 66.16}, "how_its_cells_were_made": "The learned potential PET-MAD-S 1.6 cooled 6 melts of about 100 atoms (starting temperature 4200 to 4500 K) at 93 to 99 K/ps, with its pressure corrected to DFT's, to 45% of their starting temperature, and then to 300 K in a few ps. VASP, in r²SCAN+rVV10 without spin, then relaxed each glass's atoms and volume at 0 K. Springs kept the hot anions from pairing. So fast a quench leaves more disorder than a real glass has, and the composition may really crystallise or unmix.", "cell": "Number 2 of 6. One cell's values scatter about the glass's.", "atoms_in_the_cell": {"Hf": 31, "La": 2, "O": 65}, "structure": {"method": "A learned potential's quench, last relaxed in r²SCAN+rVV10 by our DFT code.", "cubic_cell_side_angstrom": 10.707, "positions_angstrom": {"Hf": [[5.2, 0.97, 6.26], [3.57, 6.99, 9.37], [0.55, 9.26, 8.86], [4.68, 8.02, 1.63], [2.01, 8.71, 3.43], [7.91, 2.15, 5.23], [5.14, 1.93, 0.75], [10.06, 8.35, 6.02], [2.17, 0.21, 1.21], [8.66, 5.31, 4.53], [1.76, 5.58, 3.86], [7.06, 10.45, 1.72], [5.53, 5.01, 0.58], [3.84, 8.02, 6.24], [10.19, 1.61, 0.08], [5.08, 5.63, 3.95], [4.9, 10.11, 9.08], [3.39, 2.84, 3.53], [0.32, 7.41, 0.8], [9.76, 5.82, 7.94], [7.79, 7.42, 2.3], [10.14, 10.38, 2.85], [2.69, 2.06, 8.86], [9.91, 2.74, 7.73], [2.37, 5.0, 7.1], [10.52, 2.91, 3.18], [9.11, 4.89, 0.4], [7.86, 7.72, 9.83], [6.74, 8.99, 4.89], [2.19, 4.48, 0.33], [8.09, 10.53, 8.02]], "La": [[1.65, 0.68, 5.64], [6.14, 4.86, 7.39]], "O": [[0.45, 4.43, 7.3], [2.21, 5.44, 9.12], [9.55, 6.41, 5.99], [9.72, 6.59, 9.88], [9.13, 1.3, 9.11], [8.3, 9.21, 6.38], [1.95, 6.51, 5.65], [6.02, 0.26, 0.01], [6.23, 2.69, 6.25], [9.33, 4.04, 9.23], [6.65, 4.96, 4.95], [5.24, 9.56, 6.24], [0.02, 8.91, 4.25], [6.27, 0.69, 8.07], [1.51, 2.66, 4.33], [5.28, 5.85, 9.47], [6.18, 1.35, 2.35], [8.27, 9.52, 3.18], [8.58, 3.35, 3.78], [8.78, 5.67, 2.44], [2.07, 4.14, 2.36], [3.29, 9.39, 1.95], [9.6, 3.15, 1.26], [8.71, 3.87, 6.44], [1.26, 2.83, 10.25], [3.5, 4.6, 4.79], [1.64, 10.7, 3.38], [6.81, 0.43, 5.03], [3.59, 0.71, 10.27], [5.83, 9.07, 3.03], [5.91, 6.39, 2.23], [8.93, 1.25, 6.68], [6.52, 3.36, 0.23], [3.42, 1.64, 1.93], [3.98, 6.26, 7.35], [0.2, 7.5, 7.74], [1.6, 7.98, 10.07], [0.39, 5.35, 0.74], [0.31, 9.91, 7.01], [9.28, 9.23, 9.19], [9.85, 1.22, 4.13], [6.71, 8.49, 0.81], [0.94, 0.16, 10.13], [3.59, 6.18, 0.69], [6.71, 9.04, 8.8], [10.68, 4.77, 4.12], [3.49, 8.69, 8.13], [1.04, 1.86, 7.7], [7.41, 6.0, 0.28], [4.43, 8.55, 10.42], [3.54, 7.08, 3.36], [3.66, 0.64, 7.69], [2.61, 9.18, 5.26], [3.9, 3.45, 10.5], [0.54, 1.36, 1.82], [8.95, 0.35, 1.19], [4.84, 4.05, 2.51], [0.73, 9.31, 1.61], [1.05, 7.01, 2.67], [3.86, 1.48, 4.9], [7.9, 7.3, 4.3], [9.17, 8.09, 1.01], [3.46, 3.41, 7.59], [5.45, 7.27, 5.25], [7.8, 6.4, 8.17]]}}, "density": {"method": "The volume that VASP's r²SCAN+rVV10 gave after the learned potential's quench.", "known_error": "It was 4% from the measured density (root mean square) in 45 oxide glasses and dense films.", "g_per_cm3": 9.27}, "thermal_conductivity": {"method": "Calculated by the harmonic theory of Allen and Feldman, in r²SCAN+rVV10 without spin, by our plane-wave PAW DFT code. That relaxed the cell's atoms again at its volume, to 0.003 eV/Å, and found its force constants by perturbation theory, at 500 eV and Γ. They were interpolated to 4×4×4 wavevectors, with the long-ranged forces of the Born charges. A mode's diffusivity sums its couplings to the others by the heat flux, and we gave that sum's delta function a Gaussian's standard deviation of 1.1 meV, which is four spacings of the lower half of the modes. The modes have Bose–Einstein statistics, and the structure is frozen at every temperature. Anharmonicity, the long free paths of sound waves, any electrons' heat and a film's interfaces are left out.", "known_error": "It usually reads low, and it failed its check on films. For about 55 bulk oxide glasses at room temperature, it gave a median 0.8 of the measured value, and 0.65 to 1.1 for eight in ten. About a quarter of those were measured as diffusivities, which we multiplied by our own heat capacities. For 19 oxide and nitride films the median was 0.8 too, but that range was 0.5 to 1.6, and it predicted the changes between one laboratory's films no better than assuming none. In–Zn and In–Ga–Zn oxides read 0.45 to 0.75, and no oxide of Hf or Zr could be checked. Other temperatures are nearly unchecked, and the cold values can be much lower still, as Si₃N₄'s was at 100 K.", "at_300_k_w_per_m_k": 0.831, "along_x_y_and_z_at_300_k_w_per_m_k": [0.775, 0.908, 0.81], "by_temperature_w_per_m_k": {"100 K": 0.421, "150 K": 0.572, "200 K": 0.687, "250 K": 0.771, "300 K": 0.831, "400 K": 0.906, "500 K": 0.948, "600 K": 0.973}}, "dielectric_response": {"method": "Perturbation theory in r²SCAN+rVV10 by our DFT code, on a shifted 2×2×2 mesh, with the ions' part from the harmonic modes at Γ. One soft mode can dominate that part in a cell.", "known_error": "These weren't themselves checked against measurements. In 356 oxide cells both constants were a median 2% above those of a method in VASP, whose static constant erred by about 25% against measured oxides. That one was 1.6 to 1.8 times too high for five of nine films with much La or Zr, and only 0.4 to 0.6 of the four highest measured constants, those of Nb₂O₅, SrTa₂O₆, LaLuO₃ and a bismuth borate.", "electronic_dielectric_constant": 4.35, "static_dielectric_constant": 20.8, "mean_born_charges_e": {"Hf": 4.95, "La": 4.44, "O": -2.5}}, "run_times": ["r²SCAN+rVV10 relaxation, perturbation theory with a field and Allen–Feldman sums in our DFT code (98 atoms): 891 s on 16 vCPUs (AMD EPYC)."]}